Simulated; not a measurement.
{"formula": "TiCoIr6", "space_group": "P4/mmm", "property": "magnetic ground state among collinear orders", "method": {"name": "r²SCAN", "program": "dft", "known_error": "On metals of V to Ni other than oxides and halides in our tests, it told rightly whether a magnet has a net moment or is an antiferromagnet in 82 of 96, made strong magnets' net moments 14% too large on average, and gave moments to 13 of 22 that have no magnetic order. Its competing phases and elements may have used any of our builds. Put on one zero, their energies agreed within 0.13 meV per atom in nine of ten, but about one magnetic run in fifty ended in another state."}, "notes": ["The moments are spins alone, and a site's is that within a sphere whose radius is about 0.4 of its atom's shortest bond.", "The values with spin–orbit coupling rest on a further run, with no atom moved and the spins started along c. All the others leave it out.", "r²SCAN puts the magnetic metals Cr, Fe and Co too low in energy beside many of their compounds, so one that has been made can seem unstable, most of all where that element is among its competing phases.", "Plain r²SCAN's moments in the antiferromagnetic metals that we tested were about right where the measured ones are large, but 1 to 2 μB too high where those are about 2 μB or less. Plain r²SCAN also gives moments, small or large, to many metals that have no magnetic order."], "caution": "Some of these results are doubtful; see the notes after them.", "values": {"magnetic_order": "antiferromagnetic", "kind_of_order_is_decided_in_this_method": true, "net_moment_μB_per_formula_unit": 0.0, "site_moments_μB": {"Co": [2.2, -2.2]}, "with_spin_orbit": {"sizes_of_spin_moments_μB": {"Co": 2.18}}, "without_it_on_the_same_k_points": {"sizes_of_spin_moments_μB": {"Co": 2.19}}, "list_of_orders": [{"order": "the ground state's order (spins opposed in all of the Co–Co pairs at 3.82 Å and all at 5.41 Å)", "energy_meV_per_magnetic_atom": -30}, {"order": "spins opposed in all of the Co–Co pairs at 3.82 Å and half at 5.41 Å", "energy_meV_per_magnetic_atom": -10.5}, {"order": "spins opposed in none of the Co–Co pairs at 3.82 Å and half at 5.41 Å", "energy_meV_per_magnetic_atom": -6.1}, {"order": "parallel spins", "energy_meV_per_magnetic_atom": 0}]}, "structure": {"cell": {"a": 5.401, "c": 3.825}, "sites": [["Ti", "1a", 0, 0, 0], ["Co", "1c", 0.5, 0.5, 0], ["Ir", "2f", 0, 0.5, 0], ["Ir", "4k", 0.2547, 0.2547, 0.5]], "relaxed_in": "r²SCAN", "starting_structure": "a calculated one from the Alexandria database"}, "ground_state": {"method": "r²SCAN", "program": "dft", "energy_above_hull_meV_per_atom": 53}, "notes_on_the_results": {"notes": ["By their coarse meshes of k-points, the list's energies can be several meV off.", "Spins are opposed in all of the Co–Co pairs at 3.83 Å and in all at 5.40 Å. The spins form alternating (111) layers, 2.7 Å apart.", "This is the lowest state found from seven collinear starts. The list's distances and energies, per Co, are from rougher runs with fewer k-points, on the structure relaxed from parallel spins. With the two compared states relaxed and with the full k-points, this state lies 32 meV per Co below parallel spins. The list leaves out further states, from +35 up."]}}